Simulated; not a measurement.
{"formula": "PbPdIrO6", "space_group": "P-31c", "property": "refractive index and optical absorption", "method": {"name": "r²SCAN by independent particles, moved to HSE06's gap, without excitons, local fields, phonons or spin–orbit coupling", "program": "dft", "known_error": "In our test on PbTe, whose gap spin–orbit coupling nearly closes, this method falsely made it a solar cell of 28% efficiency."}, "notes": ["Spin–orbit coupling, which is left out, may change the gap and this spectrum.", "The onsets share the error of HSE06's gap. In our one test on a magnet of a 4d or 5d metal HSE06's gap was about 2 eV wider than the measured one, and in 44 magnetic insulators of 3d metals it missed by 0.7 eV on average.", "Coordinates of k are in the reciprocal axes of the conventional cell.", "The remaining notes are on the crystal's structure and ground state.", "With spin–orbit coupling a gap in r²SCAN is usually too narrow, so it needn't be nearer the real one than the gap without.", "The magnetic orders were compared without spin–orbit coupling, which is strong on Ir, and can change which is lowest.", "r²SCAN can choose the wrong magnetic order, or give one to a crystal that really has none."], "caution": "Some of these results are doubtful; see the notes after them.", "values": {"refractive_index_at_long_wavelengths": 4.11, "electronic_permittivity": 16.9, "refractive_index_at_589_nm": 2.88, "refractive_index_at_589_nm_by_polarisation": {"across c": 3.36, "along c": 1.52}, "birefringence_at_long_wavelengths": 0.81, "birefringence_at_589_nm": 1.843, "abbe_number": null, "onset_of_direct_absorption_at_1_per_μm_eV": 0.71, "onset_above_band_gap_eV": 0.15, "onset_of_direct_absorption_at_10_per_μm_eV": 1.02, "direct_absorption_at_589_nm_per_μm": 38, "efficiency_of_an_ideal_solar_cell_0.5_μm_thick_by_direct_absorption_percent": 16.5}, "structure": {"cell": {"a": 5.23, "c": 10.243}, "sites": [["Pb", "2b", 0, 0, 0], ["Pd", "2c", "1/3", "2/3", 0.25], ["Ir", "2d", "2/3", "1/3", 0.25], ["O", "12i", 0.0085, 0.3757, 0.6459]], "relaxed_in": "r²SCAN", "starting_structure": "a calculated one from the Alexandria database"}, "ground_state": {"method": "r²SCAN", "program": "dft", "energy_above_hull_meV_per_atom": 51, "magnetic_order": "antiferromagnetic"}, "notes_on_the_results": {"notes": ["Spin–orbit coupling takes much of r²SCAN's gap, so this spectrum, which lacks it, may be far from the real one.", "Every transition is moved up by 0.51 eV, which makes the least direct gap 0.71 eV, as in HSE06. The band gap in HSE06 is 0.57 eV, and without phonons nothing is absorbed between the two.", "The transition across r²SCAN's least direct gap, at a point near k = (0.32, 0.32, 0.32), is forbidden or nearly so: its Kane energy 2|p|²/m is under 0.01 eV. The first transition at that point whose mean Kane energy is 1 eV or more lies 0.32 eV higher.", "The polarisations' onsets lie close together: their spread, from where one reaches 1 per μm to where all do, is 0.07 eV.", "Up to 8 eV, the mean ε₂, smoothed by 0.1 eV, has peaks of 24 at 1.3 eV, 6.4 at 4.4 eV and 6.9 at 7.4 eV.", "Light of 589 nm lies above the direct gap, so the index there is the real part of a complex one, which we haven't tested and which can change fast with the wavelength. The mean index doesn't rise from 656 nm to 486, where it is 3.29 and 2.35, so it has no Abbe number.", "Sunlight (AM1.5G) offers 64.0 mA/cm² above the band gap of 0.57 eV, of which a film 500 nm thick on a mirror, with no reflection at its front, absorbs 59.8 by direct transitions. With only the radiative loss of a perfect absorber with that gap, a film's efficiency would be 16.5%. That is as uncertain as the absorption near the edge.", "The shift exceeds the gap that it corrects, so the strength of the absorption near the edge is uncertain. Where that absorption is strong, the index is uncertain too, even at long wavelengths. In a magnet one shift for all transitions is crude, and those within an ion's own shell, which colour many such crystals, are missing. With Pb, spin–orbit coupling could lower the edge by anything from almost nothing to about 1.2 eV, and no value from this spectrum is corrected for that. If p, d or f levels of Pb and Ir form a band edge, spin–orbit coupling mixes them, which can brighten a weak or forbidden transition, though not one that parity forbids.", "HSE06 can hold up moments and open a false gap in a compound of a 4d or 5d metal that is really a metal, as many ruthenates and molybdates are.", "The remaining notes are on the crystal's structure and ground state.", "Without a U, the gap in r²SCAN of a compound with moments on an open d shell can be several times too narrow."]}, "run_times": {"this_property": ["HSE06 single point with band energies, 3 runs (18 atoms, 32 k-points, spin-polarised): from 85 s (bands at 3 k-points) to 1.9 min (bands at 5 k-points) on 16 vCPUs (Intel Xeon), summing to 5.0 min.", "PBEsol+U single point, 5 runs (18 atoms, 12 k-points, spin-polarised): 12 to 59 s each on 4 vCPUs (Intel Xeon), summing to 2.0 min.", "PBEsol+U search for the lowest filling of the orbitals (18 atoms, 12 k-points, spin-polarised, light settings): 3.9 min on 4 vCPUs (Intel Xeon).", "r²SCAN single point with independent-particle optics (18 atoms, 196 k-points, 158 bands, k·p interpolation between the k-points, spin-polarised): 51 s on 16 vCPUs (Intel Xeon).", "r²SCAN single point with independent-particle optics (18 atoms, 196 k-points, 1 k-point for the optics, 42 empty bands, spin-polarised): 2.5 min on 16 vCPUs (Intel Xeon).", "Together these used 2.6 vCPU-hours."]}}